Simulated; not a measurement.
{"formula": "VO2F", "space_group": "P2_12_12_1", "property": "band gap under pressure", "method": {"name": "r²SCAN, from cells of slightly less and more volume with the shape and atoms relaxed, at 0 K", "program": "dft", "known_error": "In our tests of r²SCAN on nine mostly stiff crystals without moments, the gap's dE/d ln V was on average 1.0 eV from the measured one and its dE/dP 7 meV per GPa, though a soft crystal's error per GPa can be many times that."}, "notes": ["The remaining notes are on the crystal's structure and ground state.", "In our tests on thirteen oxides of pentavalent V, the gap in r²SCAN was from 13% narrower than the measured one to 30% wider, and more often wider."], "caution": "Some of these results are doubtful; see the notes after them.", "structure": {"cell": {"a": 4.906, "b": 5.057, "c": 8.675}, "sites": [["V", "4a", 0.12, 0.1324, 0.127], ["O", "4a", 0.0948, 0.6506, 0.5168], ["O", "4a", 0.0706, 0.3815, 0.2516], ["F", "4a", 0.1165, 0.1058, 0.6196]], "relaxed_in": "r²SCAN", "starting_structure": "a calculated one from the Materials Project"}, "values": {"gap_slope_with_pressure_meV_per_GPa": null, "gap_slope_with_log_volume_eV": null, "least_direct_gap_slope_with_log_volume_eV": null, "hydrostatic_bulk_modulus_GPa": null}, "ground_state": {"method": "r²SCAN", "program": "dft", "energy_above_hull_meV_per_atom": 48, "band_gap_eV": 2.41, "magnetic_order": "none"}, "notes_on_the_results": {"notes": ["Under pressure the cell has a strain that costs next to nothing, so no slope is given.", "A small strain leads to a lower energy, so the structure may be unstable, and these results are for it with its symmetry kept.", "The remaining notes are on the crystal's structure and ground state.", "Another structure of this formula, one from the Materials Project in space group Cc, lies 44 meV per atom below the crystal."]}, "run_times": {"this_property": ["r²SCAN relaxation in a fixed cell, 4 runs (16 atoms, 180 k-points): from 11 s (1 step) to 69 s (14 steps) on 16 vCPUs (Intel Xeon), summing to 2.5 min."]}}